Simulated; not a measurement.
{"formula": "TiFeRuSi", "space_group": "F-43m", "property": "dielectric response", "method": {"name": "r²SCAN perturbation theory, at 0 K", "program": "dft", "known_error": "In our tests against measurements, in r²SCAN, electronic permittivities over 5, in transition metals' compounds, were typically 16% too high (12 crystals), and static ones over 40 were from 6 to 130% too high, the largest worst (8, mostly measured at room temperature)."}, "notes": ["In our tests on crystals that have gaps under 1.5 eV and no Pb or Bi, the electronic permittivity was up to 40% off.", "The indices and the reflectance, at normal incidence, hold well below the gap and above the vibrations, and the polarisability is by Clausius and Mossotti's relation.", "The listed frequencies are harmonic, at Γ and transverse, with each degenerate set given once. Stability away from Γ wasn't calculated.", "The static permittivity is for a cell that keeps its shape, so it leaves out any part from a piezoelectric strain.", "The remaining notes are on the crystal's structure and ground state.", "r²SCAN puts the magnetic metals Cr, Fe and Co too low in energy beside many of their compounds, so one that has been made can seem unstable, most of all where that element is among its competing phases.", "In an intermetallic compound, boride, carbide or silicide of a transition metal, the gap in r²SCAN can be too wide as well as too narrow."], "caution": "Some of these results are doubtful; see the notes after them.", "values": {"static_permittivity": 51.7, "electronic_permittivity": 26.0, "ionic_permittivity": 25.6, "refractive_index": 5.1, "principal_refractive_indices": [5.104, 5.104, 5.104], "birefringence": 0.0, "reflectance_below_the_gap": 0.452, "electronic_polarisability_Å3_per_formula_unit": 10.5, "static_permittivity_tensor": [[51.7, 0, 0], [0, 51.7, 0], [0, 0, 51.7]], "electronic_permittivity_tensor": [[26.0, 0, 0], [0, 26.0, 0], [0, 0, 26.0]], "born_charges_e": [{"site": "Ti", "mean": 5.86}, {"site": "Fe", "mean": -4.93}, {"site": "Ru", "mean": -5.35}, {"site": "Si", "mean": 4.42}], "infrared_active_frequencies_cm-1": [285, 294, 323], "permittivity_that_each_adds": [22.0, 2.11, 1.51], "other_optical_frequencies_cm-1": [], "highest_polar_longitudinal_frequency_cm-1": 407}, "structure": {"cell": {"a": 5.821}, "sites": [["Ti", "4a", 0, 0, 0], ["Fe", "4c", 0.25, 0.25, 0.25], ["Ru", "4d", 0.75, 0.75, 0.75], ["Si", "4b", 0.5, 0.5, 0.5]], "relaxed_in": "r²SCAN", "starting_structure": "a calculated one from the Open Quantum Materials Database"}, "ground_state": {"method": "r²SCAN", "program": "dft", "energy_above_hull_meV_per_atom": 39, "magnetic_order": "none"}, "notes_on_the_results": {"notes": ["The k-mesh may be coarse for the vibrations. It wasn't refined further, since a small error in their forces would change the static permittivity by under 4%.", "The least direct gap is only 0.72 eV in r²SCAN, whose gaps are usually too narrow, so the electronic permittivity and the figures that grow with it may be too large. In our tests r²SCAN's ε∞ was 7% above measurement in GaAs, but 29% in Cu₂O, whose band edge has d states.", "Of the 25.6 that the ions add to the mean permittivity, 22.0 comes from the vibration at 285 cm⁻¹ (kinetic energy 45% Ti, 43% Fe and 10% Si) and 2.11 from that at 294 cm⁻¹ (54% Ru, 32% Fe and 11% Ti). The polar vibrations' mean frequency, weighted by what each adds and taken over inverse squares, is 287 cm⁻¹.", "The lowest optical vibration's kinetic energy is 45% Ti, 43% Fe and 10% Si, and the highest one's 76% Si and 23% Ti."]}, "run_times": {"this_property": ["r²SCAN DFPT Γ-point phonons, permittivity and Born charges with their ground state (4 atoms, 9×9×9 k-mesh, further k-points of its own for the field's response): 31 s on 4 vCPUs (AMD EPYC)."]}}